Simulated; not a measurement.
{"material": "Al0.75Sc0.25N with Ga on 16.7% of the cation sites, as a (0001) film at -3% biaxial strain", "wanted": "its permittivity, stiffness and piezoelectric constants", "series": ["Al0.75Sc0.25N with 8 X on cation sites, in a cell of 48 formula units, as a film at -3% strain: the element X changes", "Al0.75Sc0.25N with n Ga on cation sites, in a cell of 48 formula units, as a film at -3% strain: the number n changes", "Al0.75Sc0.25N with 8 Ga on cation sites, in a cell of 48 formula units, as a film: the strain changes"], "method": "Plane-wave PAW DFT in our DFT code, at 0 K, in a neutral periodic cell of 48 formula units, Al28Sc12Ga8N48, with a smooth cutoff centred at 570 eV (510 in HSE06). Structures were searched with the learned potential PET-MAD, and relaxed on the forces of r²SCAN+rVV10. The cations are in one fixed quasi-random arrangement. The film is a bulk cell with no surfaces, whose plane is held at this strain from the same composition's stress-free wurtzite phase (positive is tensile). Its height is free. Values in r²SCAN, PBEsol and LDA are each relaxed again in that functional, on its own lattice. Gaps are between the last filled and the first empty level on four k-points that include Γ, after a search for lower electronic states, and HSE06's are on the r²SCAN+rVV10 structures. Optical permittivities and Born charges are by perturbation theory, on k-points that our DFT code refines. The ions' harmonic response, the stiffness and the Berry phases are by finite differences on the k-point (¼, ¼, ¼).", "definitions": "Permittivities are relative and at fixed strain, stiffnesses are at fixed field, and piezoelectric constants are the proper ones. All are those of one domain, with no part from moving walls, hopping defects or a change of phase. Axis 3 is c, from a cation to the anion that it bonds along c, and the tensors are averaged about it. d33f = e33/C33 and e31f = e31 − e33·C13/C33 are a clamped film's, kt² = e33²/(e33² + ε₀·ε33·C33), and the sound speed is the longitudinal one at open circuit. Stiffnesses are the slopes of the stress in the strained state, and C13 is that of σ3. The effective polar frequency is that at which one vibration with all the Born charges' strength would give the ions' part of the permittivity. The shifts are means along axis 3, for a field or a strain along it, and linearity is tested only there. Coordinations are Hoppe's effective ones.", "known_errors": ["Mean errors of r²SCAN+rVV10 against measurements at room temperature, with marks that were set beforehand: undoped wurtzites' stiffness, 5% on 15 values (mark 10%); undoped wurtzites' piezoelectric constants, 17% on 6 values (mark 20%); undoped wurtzites' static permittivity, 8% on 5 values (mark 15%); AlScN's stiffness, 5% on 14 values (mark 10%) and 8% on 6 changes with doping (mark 50%); AlScN's piezoelectric constants e, 10% on 11 values (mark 20%) and 22% on 2 changes with doping (mark 50%); AlScN's piezoelectric constants d, 13% on 7 values (mark 30%); d33 in wurtzite alloys other than AlScN, 57% on 4 values (mark 30%), which misses; their gain in d33, 37% on 6 changes with doping (mark 50%); AlN alloys' coupling, 36% on 7 values (mark 30%) and 65% on 2 changes with doping (mark 50%), which misses; AlN alloys' sound speed, 6% on 5 values (mark 7%) and 20% on 3 changes with doping (mark 50%); AlN alloys' static permittivity, 19% on 8 values (mark 20%); wurtzites' optical permittivity, 12% on 11 values (mark 10%) and 37% on 5 changes with doping (mark 50%), which misses.", "For AlN and its alloys alone, the sizes were off by these amounts: static permittivity −35 to +15% (9 values); constants e −13 to +24% (14 values); constants d −22 to +28% (9 values); coupling −4 to +94% (7 values); stiffness −16 to +14% (19 values); optical permittivity −6 to −3% (3 values).", "Most alloys' measured values are films' or resonators', and laboratories differ by up to about half, so that error may not all be the method's. Strained films, GaN's piezoelectric constants and hosts other than AlN, GaN and ZnO weren't checked against measurements.", "Against denser k-meshes, in three alloys, the semilocal permittivities, stiffnesses and e33 moved by 0.2% at most, and the shears' e by under 2%.", "In 8 polar cells VASP, along our DFT code's patterns of shifts, differed on average by 12.6% in the ions' part of ε33, 1.2% in e33 and 0.3% in C33.", "In 12 nitride alloys, the standard deviation between two or three quasi-random arrangements was 0 to 8% in e33, 1 to 12% in d33f and 0 to 5% in ε33."], "phases": {"wurtzite": {"static_permittivity_33": {"r²SCAN+rVV10": 10.7, "r²SCAN": 10.75, "PBEsol": 11.32, "LDA": 11.07}, "static_permittivity_11": {"r²SCAN+rVV10": 9.04, "r²SCAN": 9.06, "PBEsol": 9.6, "LDA": 9.41}, "optical_permittivity_33": {"r²SCAN+rVV10": 5.16, "r²SCAN": 5.14, "PBEsol": 5.61, "LDA": 5.54}, "optical_permittivity_11": {"r²SCAN+rVV10": 4.94, "r²SCAN": 4.92, "PBEsol": 5.37, "LDA": 5.31}, "e33_C_per_m2": {"r²SCAN+rVV10": 1.2, "r²SCAN": 1.14, "PBEsol": 1.22, "LDA": 1.3}, "e31_C_per_m2": {"r²SCAN+rVV10": -0.77, "r²SCAN": -0.75, "PBEsol": -0.77, "LDA": -0.8}, "e15_C_per_m2": {"r²SCAN+rVV10": -0.51, "r²SCAN": -0.49, "PBEsol": -0.51, "LDA": -0.53}, "d33f_pm_per_V": {"r²SCAN+rVV10": 3.55, "r²SCAN": 3.37, "PBEsol": 3.84, "LDA": 3.94}, "e31f_C_per_m2": {"r²SCAN+rVV10": -1.25, "r²SCAN": -1.2, "PBEsol": -1.28, "LDA": -1.36}, "thickness_coupling_kt2_percent": {"r²SCAN+rVV10": 4.3, "r²SCAN": 3.9, "PBEsol": 4.5, "LDA": 5.0}, "C33_GPa": {"r²SCAN+rVV10": 338, "r²SCAN": 338, "PBEsol": 317, "LDA": 330}, "C11_GPa": {"r²SCAN+rVV10": 358, "r²SCAN": 358, "PBEsol": 336, "LDA": 351}, "C12_GPa": {"r²SCAN+rVV10": 175, "r²SCAN": 172, "PBEsol": 168, "LDA": 178}, "C13_GPa": {"r²SCAN+rVV10": 135, "r²SCAN": 132, "PBEsol": 132, "LDA": 141}, "C44_GPa": {"r²SCAN+rVV10": 80, "r²SCAN": 81, "PBEsol": 73, "LDA": 76}, "sound_speed_along_c_km_per_s": {"r²SCAN+rVV10": 9.44, "r²SCAN": 9.44, "PBEsol": 9.16, "LDA": 9.26}, "gap_eV": {"r²SCAN+rVV10": 3.93, "r²SCAN": 3.95, "PBEsol": 3.5, "LDA": 3.48, "HSE06": 4.84}, "lattice_constants_A": {"r²SCAN+rVV10": [3.131, 5.19], "r²SCAN": [3.134, 5.199], "PBEsol": [3.135, 5.195], "LDA": [3.111, 5.15]}, "what_explains_them_in_r²SCAN+rVV10": {"c_over_a": 1.658, "mean_u": 0.3761, "least_and_most_buckling_of_a_column_A": [0.47, 0.73], "volume_per_cation_site_A3": 22.03, "density_g_per_cm3": 3.965, "by_element": {"Al": {"coordination": 4.0, "bond_A": 1.877, "bader_charge_e": 2.5, "born_charge_11_33_e": [2.6, 2.7], "shift_against_N_pm_per_MV_per_cm": 0.2, "shift_against_N_pm_per_percent_of_strain": 0.6}, "Ga": {"coordination": 4.0, "bond_A": 1.934, "bader_charge_e": 1.65, "born_charge_11_33_e": [2.6, 2.75], "shift_against_N_pm_per_MV_per_cm": 0.24, "shift_against_N_pm_per_percent_of_strain": 0.59}, "Sc": {"coordination": 4.0, "bond_A": 2.047, "bader_charge_e": 1.87, "born_charge_11_33_e": [3.06, 3.17], "shift_against_N_pm_per_MV_per_cm": 0.31, "shift_against_N_pm_per_percent_of_strain": 1.97}, "N": {"coordination": 3.8, "bond_A": 1.915, "bader_charge_e": -2.2, "born_charge_11_33_e": [-2.71, -2.82]}}, "mean_stress_in_the_plane_GPa": -11.6, "effective_polar_frequency_11_33_per_cm": [637, 569], "ions'_part_of_the_permittivity_33": {"linear": 5.54, "between fields of ±1 MV/cm": 5.53}, "with_the_ions_clamped": {"e33_C_per_m2": -0.78, "C33_GPa": 441}, "ions'_part_of_e33_C_per_m2": {"linear": 1.98, "between strains of ±0.5%": 1.98}}}}, "changes": {"from": "Al0.75Sc0.25N with Ga on 16.7% of the cation sites, as a (0001) film at 0% biaxial strain", "the wurtzite phase's static permittivity along c": {"r²SCAN+rVV10": -1.29, "r²SCAN": -1.27, "PBEsol": -1.43, "LDA": -1.41, "methods_agree_on_the_sign": "yes"}, "the wurtzite phase's e33, in C/m²": {"r²SCAN+rVV10": -0.82, "r²SCAN": -0.8, "PBEsol": -0.87, "LDA": -0.9, "methods_agree_on_the_sign": "yes"}, "the wurtzite phase's d33 with its plane clamped, in pm/V": {"r²SCAN+rVV10": -4.22, "r²SCAN": -4.07, "PBEsol": -4.89, "LDA": -4.99, "methods_agree_on_the_sign": "yes"}, "the wurtzite phase's thickness coupling kt², in %": {"r²SCAN+rVV10": -8.6, "r²SCAN": -8.1, "PBEsol": -9.4, "LDA": -10.1, "methods_agree_on_the_sign": "yes"}, "the wurtzite phase's C33, in GPa": {"r²SCAN+rVV10": 78, "r²SCAN": 76, "PBEsol": 78, "LDA": 83, "methods_agree_on_the_sign": "yes"}}, "r²SCAN+rVV10_structure_of_the_wurtzite_phase": {"cell_A": [[9.392, 0.0, 0.0], [0.0, 10.845, 0.0], [0.0, 0.0, 10.381]], "fractional_positions": {"Al": "0.0000 0.0034 0.9971; 0.1612 0.2510 0.0033; 0.9984 0.1636 0.2474; 0.1633 0.4130 0.2454; 0.9942 0.0014 0.5002; 0.9949 0.1658 0.7507; 0.9989 0.4985 0.9967; 0.1587 0.9219 0.2575; 0.9952 0.4986 0.5026; 0.1581 0.7529 0.5030; 0.9934 0.6657 0.7467; 0.1588 0.9180 0.7447; 0.3301 0.1727 0.2583; 0.5022 0.4108 0.2557; 0.5079 0.2505 0.4954; 0.3316 0.4971 0.0082; 0.5009 0.7494 0.9974; 0.5049 0.9219 0.2555; 0.5067 0.7503 0.5041; 0.5035 0.9147 0.7456; 0.8364 0.2472 0.9972; 0.6698 0.1627 0.2565; 0.8340 0.2489 0.5025; 0.6732 0.1637 0.7442; 0.8370 0.7493 0.9948; 0.8385 0.9207 0.2487; 0.6731 0.5001 0.5033; 0.8390 0.9172 0.7483", "Ga": "0.1553 0.2523 0.4983; 0.1596 0.4154 0.7556; 0.0013 0.6693 0.2529; 0.6731 0.9990 0.5019; 0.8373 0.4142 0.7503; 0.6687 0.5024 0.0003; 0.8336 0.7507 0.5024; 0.6733 0.6710 0.7523", "Sc": "0.1545 0.7498 0.9978; 0.3299 0.9971 0.0090; 0.5052 0.2528 0.0085; 0.3333 0.9975 0.4872; 0.3304 0.1636 0.7445; 0.5059 0.4146 0.7479; 0.3341 0.6709 0.2480; 0.3286 0.4966 0.4916; 0.3317 0.6701 0.7483; 0.6724 0.9958 0.9958; 0.8376 0.4126 0.2498; 0.6698 0.6734 0.2468", "N": "0.0015 0.0028 0.1832; 0.1623 0.2478 0.1886; 0.9918 0.1626 0.4322; 0.1455 0.4152 0.4257; 0.9973 0.0044 0.6840; 0.1492 0.2519 0.6855; 0.0001 0.1678 0.9363; 0.1653 0.4161 0.9453; 0.0120 0.5059 0.1775; 0.1604 0.7635 0.1946; 0.0004 0.6616 0.4413; 0.1469 0.9128 0.4375; 0.9998 0.5037 0.6854; 0.1487 0.7554 0.6867; 0.9843 0.6548 0.9270; 0.1560 0.9241 0.9261; 0.3314 0.0037 0.2183; 0.5025 0.2448 0.2081; 0.3337 0.1833 0.4407; 0.5166 0.4141 0.4381; 0.3321 0.9837 0.6881; 0.5137 0.2397 0.6764; 0.3244 0.1729 0.9444; 0.4962 0.4268 0.9445; 0.3344 0.4849 0.1942; 0.5007 0.7687 0.1764; 0.3322 0.6823 0.4513; 0.5158 0.9078 0.4347; 0.3243 0.4937 0.6868; 0.5120 0.7550 0.6836; 0.3386 0.6604 0.9530; 0.4979 0.9067 0.9260; 0.6692 0.0009 0.1981; 0.8321 0.2358 0.1805; 0.6719 0.1675 0.4389; 0.8336 0.4140 0.4505; 0.6714 0.9977 0.6934; 0.8349 0.2459 0.6855; 0.6781 0.1711 0.9250; 0.8367 0.4121 0.9426; 0.6570 0.4952 0.1866; 0.8458 0.7612 0.1774; 0.6656 0.6628 0.4463; 0.8381 0.9165 0.4330; 0.6794 0.5070 0.6847; 0.8379 0.7556 0.6893; 0.6687 0.6719 0.9431; 0.8495 0.9099 0.9303"}}, "run_times": ["one phase's search with PET-MAD, and its r²SCAN+rVV10 relaxations in our DFT code, 2 runs (96 atoms): 133 to 204 s each on 8 vCPUs (AMD EPYC).", "one phase's r²SCAN+rVV10 relaxations in our DFT code as a clamped film, with starts and steps from PET-MAD (96 atoms): 99 s on 8 vCPUs (AMD EPYC).", "r²SCAN+rVV10 relaxations and responses to fields and strains, for 1 phase, in our DFT code (96 atoms): 1,127 s on 16 vCPUs (Intel Xeon 6975P-C).", "the phases relaxed again in r²SCAN, in our DFT code, with steps from PET-MAD (96 atoms): 81 s on 8 vCPUs (AMD EPYC).", "r²SCAN relaxations and responses to fields and strains, for 1 phase, in our DFT code (96 atoms): 582 s on 16 vCPUs (Intel Xeon).", "the phases relaxed again in PBEsol, in our DFT code, with steps from PET-MAD (96 atoms): 121 s on 8 vCPUs (Intel Xeon).", "PBEsol relaxations and responses to fields and strains, for 1 phase, in our DFT code (96 atoms): 645 s on 16 vCPUs (Intel Xeon Platinum 8488C).", "the phases relaxed again in LDA, in our DFT code, with steps from PET-MAD (96 atoms): 78 s on 8 vCPUs (Intel Xeon).", "LDA relaxations and responses to fields and strains, for 1 phase, in our DFT code (96 atoms): 527 s on 16 vCPUs (AMD EPYC 9755).", "HSE06 single points in our DFT code, with a search for lower electronic states (96 atoms): 310 s on 16 vCPUs (Intel Xeon)."]}